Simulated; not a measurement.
{"material": "amorphous La₀.₈Si₀.₂O₀.₉₇N₀.₄₂ on monolayer MoS₂", "family": "amorphous insulators on monolayer channels", "design": {"channel": "MoS2", "host": "La", "guest": "Si", "share": 0.2, "nitrogen": 0.3}, "what": "one periodic stack of amorphous La₀.₈Si₀.₂O₀.₉₇N₀.₄₂ and monolayer MoS₂, with two interfaces", "formula": "La36Mo12H8N20O46S24Si9", "method": "A stack is periodic, with one perfect trigonal prismatic sheet of 12 formula units between the two faces of a film of the insulator. The film was melted and quenched alone by the learned potential PET-MAD, with every mass set to 25 u, and four hydrogens on each face, which extra anions balance (two H₂O in an oxide). Restraints kept it within 21 Å, the anions apart, and each hydrogen on an anion near its face. That potential, with D3's dispersion, laid the sheet on the film and set the stack's height. Then r²SCAN+rVV10 relaxed its atoms for up to about eight steps at Γ, and r²SCAN at one other k-point lined up the sheet and the film's middle by the potentials at their atoms. The insulator's edges are medians over 6 cells of the glass alone, which PET-MAD quenched and r²SCAN relaxed. They are from PBE0 with 1/ε∞ of exact exchange, in one snapshot of PET-MAD's zero-point and 300 K vibrations. The sheet is cut from the 2H crystal, as r²SCAN+rVV10 relaxes that. Its edges are the free sheet's in HSE06, each moved as spin–orbit coupling moves r²SCAN's. The code is our DFT code, but for the crystal, the spin–orbit shifts and the glass's ε∞, which are VASP's.", "check_against_measurements": {"summary": "This method failed its check, against 20 barriers for holes by photoemission on MoS₂ and WS₂ of one or more layers. A change of insulator was 1.31 eV off (root mean square), where 0.5 was allowed and predicting no change gives 1.28. The values were 1.0 eV off, and the worst, one each of TiO₂ and ZnO, 2.5 eV. Three changes of channel on silica were 0.95 eV off, against 0.57. Six conduction edges by internal photoemission were from 0.4 eV too low to 1.4 eV too high. These figures are from before hydrogen was tethered to the anions in the melt. The channel's gap, which the barrier for electrons subtracts, is unchecked, as are the density, the permittivity and the bonds.", "properties": {}}, "caveats": ["The barriers rest on the dipoles of the film's faces, which the potential and the assumed amount of hydrogen set, and the standard errors leave that out. The potential feels no long-range field, and nothing keeps a film unpolarised. So a stack's barriers are for the film's middle, between faces whose own can differ by 2 eV. An insulator that is grown on a sheet may meet it quite differently, and its screening of the sheet's gap isn't included.", "A stack has a gap if r²SCAN gives it over 0.3 eV at its one k-point. The others are averaged in, and the mean is unsound if they are the majority.", "By our own rule, a cell is partly crystallised if its cations' strongest Bragg peak is over half a perfect crystal's. Glassy ones have 0.15 to 0.4 of it, and some lie between.", "The hybrid's gaps of these glasses can miss those of real films by about 2 eV either way. Silica's is 9.9 eV against a measured 8.9 (Afanas'ev and Stesmans, 2000).", "The quick quench leaves defects in some films, such as molecules of water, or silicon with under four anions."], "this_stack": {"electron_barrier_ev": null, "hole_barrier_ev": null, "r2scan_gap_at_one_k_point_ev": 0.048}, "mean_of_all_stacks": {"electron_barrier_ev": null, "hole_barrier_ev": null, "percent_with_a_gap": 6.667}, "partly_crystallised": false, "strongest_bragg_peak_of_the_cations": 0.27, "closest_pair_across_without_hydrogen": {"atoms": "S–La", "angstrom": 2.98}, "hydrogens_on_no_anion": 0, "oxygens_with_two_or_more_hydrogens": 0, "silicons_with_under_four_anions": 0, "quench_ps": 15.3, "structure_from_learned_potential": {"lattice_angstrom": [[11.0, 0.0, 0.0], [-5.5, 9.526, 0.0], [0.0, 0.0, 26.407]], "sites_fractional": [["Mo", 0.1664, 0.6313, 0.0417], ["S", 0.829, 0.2939, 0.9872], ["S", 0.8288, 0.2992, 0.1036], ["Mo", 0.3309, 0.9651, 0.0422], ["S", 0.9964, 0.6306, 0.9829], ["S", 0.9968, 0.6289, 0.0979], ["Mo", 0.1645, 0.1323, 0.0432], ["S", 0.8295, 0.8005, 0.9835], ["S", 0.8302, 0.7971, 0.1017], ["Mo", 0.3296, 0.4643, 0.043], ["S", 0.9965, 0.1315, 0.9858], ["S", 0.9978, 0.131, 0.103], ["Mo", 0.4965, 0.7977, 0.0429], ["S", 0.1611, 0.4612, 0.9844], ["S", 0.1657, 0.4678, 0.1027], ["Mo", 0.4959, 0.2974, 0.0429], ["S", 0.1648, 0.9672, 0.9832], ["S", 0.1643, 0.9646, 0.1008], ["Mo", 0.6632, 0.6324, 0.0422], ["S", 0.3295, 0.2979, 0.984], ["S", 0.3299, 0.2987, 0.1021], ["Mo", 0.8297, 0.9643, 0.044], ["S", 0.4957, 0.631, 0.9836], ["S", 0.4969, 0.6313, 0.1015], ["Mo", 0.6613, 0.1294, 0.045], ["S", 0.3316, 0.7996, 0.9833], ["S", 0.3298, 0.7983, 0.1011], ["Mo", 0.8267, 0.4625, 0.0423], ["S", 0.4993, 0.1318, 0.9842], ["S", 0.4936, 0.1293, 0.1023], ["Mo", 0.9966, 0.7999, 0.0414], ["S", 0.6613, 0.4642, 0.9835], ["S", 0.6642, 0.4676, 0.1007], ["Mo", 0.9978, 0.2985, 0.0451], ["S", 0.6644, 0.966, 0.9853], ["S", 0.6624, 0.9626, 0.1033], ["La", 0.9627, 0.2914, 0.7538], ["La", 0.2423, 0.6996, 0.4172], ["La", 0.9474, 0.9004, 0.547], ["La", 0.8218, 0.1423, 0.5116], ["O", 0.1811, 0.1157, 0.4032], ["La", 0.2134, 0.6007, 0.2749], ["O", 0.3341, 0.4322, 0.5707], ["N", 0.8933, 0.4735, 0.7799], ["O", 0.3032, 0.9613, 0.3958], ["La", 0.3365, 0.2833, 0.7208], ["O", 0.4405, 0.933, 0.8516], ["N", 0.313, 0.8715, 0.6727], ["O", 0.0319, 0.5293, 0.6912], ["O", 0.8512, 0.0319, 0.7418], ["La", 0.3344, 0.2052, 0.5832], ["O", 0.8221, 0.622, 0.514], ["O", 0.1584, 0.0364, 0.7492], ["O", 0.4602, 0.1007, 0.5382], ["La", 0.5573, 0.3667, 0.3936], ["O", 0.9401, 0.5498, 0.2503], ["N", 0.9638, 0.7306, 0.7253], ["O", 0.0705, 0.5695, 0.3471], ["O", 0.6162, 0.07, 0.2387], ["O", 0.0367, 0.333, 0.528], ["O", 0.4126, 0.6241, 0.3917], ["O", 0.5089, 0.7109, 0.5605], ["O", 0.7163, 0.706, 0.742], ["O", 0.1641, 0.0024, 0.2338], ["O", 0.5776, 0.0467, 0.647], ["N", 0.7058, 0.5021, 0.6802], ["N", 0.5381, 0.3164, 0.2093], ["N", 0.1361, 0.1189, 0.5213], ["La", 0.3828, 0.8869, 0.5856], ["O", 0.8042, 0.9671, 0.8458], ["O", 0.8128, 0.3368, 0.5634], ["Si", 0.3373, 0.5833, 0.5561], ["Si", 0.5524, 0.667, 0.7341], ["Si", 0.0037, 0.6042, 0.7409], ["O", 0.2942, 0.6389, 0.8735], ["O", 0.7908, 0.9236, 0.4817], ["Si", 0.0512, 0.9725, 0.2779], ["N", 0.4288, 0.3058, 0.4693], ["N", 0.0084, 0.585, 0.4552], ["La", 0.6001, 0.5794, 0.6143], ["La", 0.0691, 0.2861, 0.6115], ["N", 0.0568, 0.3525, 0.8444], ["Si", 0.8089, 0.6731, 0.6945], ["Si", 0.2544, 0.0589, 0.3629], ["O", 0.1164, 0.934, 0.3299], ["O", 0.9952, 0.8335, 0.4552], ["O", 0.0764, 0.8638, 0.853], ["O", 0.4647, 0.5467, 0.6916], ["La", 0.6434, 0.347, 0.51], ["La", 0.6093, 0.9441, 0.7931], ["La", 0.7169, 0.3147, 0.6456], ["O", 0.2318, 0.3902, 0.2466], ["La", 0.7608, 0.9798, 0.6623], ["La", 0.9263, 0.9048, 0.7903], ["La", 0.5586, 0.0282, 0.3841], ["O", 0.2073, 0.3889, 0.7466], ["O", 0.5728, 0.3751, 0.5884], ["O", 0.8747, 0.0601, 0.5818], ["O", 0.1738, 0.8997, 0.5739], ["O", 0.7959, 0.3881, 0.8805], ["Si", 0.9038, 0.6589, 0.4582], ["La", 0.2743, 0.0385, 0.4791], ["O", 0.7778, 0.1908, 0.3246], ["La", 0.7431, 0.3136, 0.254], ["N", 0.9872, 0.0783, 0.2944], ["O", 0.9133, 0.8165, 0.2664], ["La", 0.3104, 0.0287, 0.81], ["La", 0.7331, 0.9747, 0.2801], ["La", 0.8984, 0.6431, 0.3251], ["N", 0.3913, 0.1812, 0.3287], ["La", 0.2767, 0.6443, 0.696], ["La", 0.211, 0.3226, 0.4731], ["O", 0.501, 0.6188, 0.2996], ["N", 0.2887, 0.5892, 0.4944], ["N", 0.8342, 0.7878, 0.6439], ["O", 0.8857, 0.2327, 0.6661], ["O", 0.4756, 0.6422, 0.7878], ["O", 0.1586, 0.6803, 0.7715], ["O", 0.7502, 0.1795, 0.81], ["O", 0.5542, 0.8064, 0.7106], ["La", 0.4368, 0.3884, 0.2753], ["La", 0.0351, 0.756, 0.1984], ["O", 0.165, 0.1631, 0.6468], ["La", 0.1202, 0.9196, 0.669], ["O", 0.6829, 0.444, 0.3099], ["N", 0.5073, 0.0816, 0.7488], ["Si", 0.4528, 0.0324, 0.6887], ["La", 0.6593, 0.3279, 0.7986], ["La", 0.8612, 0.1796, 0.8824], ["O", 0.9589, 0.1997, 0.4313], ["N", 0.6693, 0.8615, 0.3629], ["La", 0.3803, 0.9792, 0.2587], ["N", 0.2401, 0.6116, 0.5999], ["O", 0.7862, 0.5989, 0.411], ["La", 0.5553, 0.7346, 0.4668], ["N", 0.4135, 0.8122, 0.3204], ["N", 0.4047, 0.2802, 0.8036], ["O", 0.4772, 0.8837, 0.4524], ["N", 0.2298, 0.771, 0.2247], ["La", 0.2994, 0.4377, 0.8314], ["Si", 0.5028, 0.7287, 0.3431], ["La", 0.048, 0.5664, 0.8533], ["La", 0.9223, 0.981, 0.4057], ["O", 0.4149, 0.1503, 0.6626], ["La", 0.9042, 0.3531, 0.3927], ["La", 0.0376, 0.5449, 0.5417], ["N", 0.6779, 0.2552, 0.4266], ["H", 0.1783, 0.3277, 0.2195], ["H", 0.4761, 0.2373, 0.185], ["H", 0.5907, 0.3984, 0.1846], ["H", 0.0529, 0.1835, 0.2952], ["H", 0.3243, 0.6524, 0.9083], ["H", 0.0673, 0.8829, 0.8881], ["H", 0.7594, 0.4002, 0.912], ["H", 0.3899, 0.8373, 0.8651]]}, "structure_after_r2scan": {"lattice_angstrom": [[11.0, 0.0, 0.0], [-5.5, 9.526, 0.0], [0.0, 0.0, 26.407]], "sites_fractional": [["Mo", 0.1969, 0.6258, 0.0437], ["S", 0.8596, 0.2915, 0.9883], ["S", 0.8595, 0.293, 0.1047], ["Mo", 0.3606, 0.9578, 0.0443], ["S", 0.0268, 0.6244, 0.9846], ["S", 0.0286, 0.6236, 0.1011], ["Mo", 0.1921, 0.1252, 0.044], ["S", 0.8592, 0.7933, 0.985], ["S", 0.8596, 0.7927, 0.1029], ["Mo", 0.3597, 0.4586, 0.0446], ["S", 0.0258, 0.1264, 0.9853], ["S", 0.027, 0.1252, 0.1039], ["Mo", 0.5263, 0.7924, 0.0447], ["S", 0.1931, 0.4565, 0.9854], ["S", 0.1952, 0.4606, 0.104], ["Mo", 0.5255, 0.2911, 0.0449], ["S", 0.1942, 0.9592, 0.9849], ["S", 0.1936, 0.9587, 0.1027], ["Mo", 0.6929, 0.6266, 0.0443], ["S", 0.3599, 0.292, 0.9854], ["S", 0.3575, 0.2908, 0.1031], ["Mo", 0.8602, 0.9599, 0.0446], ["S", 0.5258, 0.6258, 0.9853], ["S", 0.5263, 0.6253, 0.1037], ["Mo", 0.6913, 0.1242, 0.0461], ["S", 0.3622, 0.7936, 0.9852], ["S", 0.36, 0.7917, 0.1036], ["Mo", 0.8582, 0.4586, 0.0444], ["S", 0.5275, 0.1258, 0.9858], ["S", 0.524, 0.1238, 0.1043], ["Mo", 0.0263, 0.7925, 0.0434], ["S", 0.6908, 0.4589, 0.9863], ["S", 0.6937, 0.4607, 0.1031], ["Mo", 0.0281, 0.2927, 0.0457], ["S", 0.6931, 0.9602, 0.986], ["S", 0.6931, 0.9578, 0.1044], ["La", 0.947, 0.2861, 0.7531], ["La", 0.2403, 0.7105, 0.414], ["La", 0.9374, 0.9023, 0.5474], ["La", 0.8063, 0.1367, 0.5074], ["O", 0.1739, 0.1215, 0.4028], ["La", 0.2175, 0.6071, 0.2725], ["O", 0.3251, 0.4357, 0.5669], ["N", 0.8642, 0.4661, 0.7778], ["O", 0.3042, 0.9743, 0.3973], ["La", 0.3203, 0.2795, 0.7203], ["O", 0.4277, 0.9342, 0.8532], ["N", 0.3033, 0.8689, 0.6735], ["O", 0.0, 0.517, 0.6879], ["O", 0.8328, 0.0284, 0.7432], ["La", 0.3251, 0.2067, 0.5829], ["O", 0.8186, 0.6259, 0.513], ["O", 0.1437, 0.0354, 0.7499], ["O", 0.4628, 0.1017, 0.5371], ["La", 0.5586, 0.3792, 0.3959], ["O", 0.9386, 0.5549, 0.2488], ["N", 0.952, 0.732, 0.7244], ["O", 0.0778, 0.5722, 0.3439], ["O", 0.6129, 0.0771, 0.2376], ["O", 0.0218, 0.3335, 0.5214], ["O", 0.4078, 0.6288, 0.3878], ["O", 0.4956, 0.7151, 0.5594], ["O", 0.7051, 0.7137, 0.7367], ["O", 0.1569, 0.0053, 0.2323], ["O", 0.5697, 0.0551, 0.6486], ["N", 0.6987, 0.513, 0.676], ["N", 0.5254, 0.3165, 0.2115], ["N", 0.1278, 0.1254, 0.5216], ["La", 0.3793, 0.8909, 0.5849], ["O", 0.7912, 0.9577, 0.8472], ["O", 0.8149, 0.3463, 0.5661], ["Si", 0.3254, 0.5857, 0.5538], ["Si", 0.5382, 0.6681, 0.7309], ["Si", 0.9782, 0.5949, 0.738], ["O", 0.2744, 0.64, 0.8737], ["O", 0.7818, 0.9183, 0.4811], ["Si", 0.0494, 0.9761, 0.2786], ["N", 0.4236, 0.3094, 0.47], ["N", 0.9964, 0.5917, 0.4476], ["La", 0.5864, 0.5796, 0.6109], ["La", 0.0547, 0.287, 0.6069], ["N", 0.0423, 0.348, 0.8446], ["Si", 0.8018, 0.6827, 0.6913], ["Si", 0.2555, 0.071, 0.3637], ["O", 0.1231, 0.9422, 0.329], ["O", 0.0013, 0.8453, 0.4586], ["O", 0.0548, 0.834, 0.8501], ["O", 0.4496, 0.5441, 0.6898], ["La", 0.6375, 0.3428, 0.5115], ["La", 0.5953, 0.9379, 0.7933], ["La", 0.7236, 0.3258, 0.6464], ["O", 0.2248, 0.3875, 0.2516], ["La", 0.7496, 0.9805, 0.6614], ["La", 0.9122, 0.8995, 0.7885], ["La", 0.5582, 0.039, 0.3844], ["O", 0.1934, 0.3888, 0.7462], ["O", 0.5635, 0.374, 0.5891], ["O", 0.859, 0.0605, 0.5796], ["O", 0.1737, 0.9088, 0.5726], ["O", 0.79, 0.3823, 0.8843], ["Si", 0.8989, 0.6708, 0.457], ["La", 0.2665, 0.0401, 0.4802], ["O", 0.7774, 0.2011, 0.3225], ["La", 0.7382, 0.3205, 0.2565], ["N", 0.9849, 0.0808, 0.2956], ["O", 0.9121, 0.8186, 0.269], ["La", 0.2939, 0.0242, 0.8098], ["La", 0.7337, 0.9855, 0.2798], ["La", 0.9063, 0.6494, 0.3283], ["N", 0.3921, 0.1954, 0.3302], ["La", 0.2554, 0.6357, 0.6926], ["La", 0.2009, 0.3225, 0.4712], ["O", 0.4891, 0.6378, 0.2933], ["N", 0.278, 0.5946, 0.4919], ["N", 0.8299, 0.7951, 0.6404], ["O", 0.8773, 0.2274, 0.6663], ["O", 0.4702, 0.6453, 0.7864], ["O", 0.1327, 0.6587, 0.7686], ["O", 0.7359, 0.1716, 0.8134], ["O", 0.5352, 0.8053, 0.7079], ["La", 0.4393, 0.4046, 0.279], ["La", 0.0299, 0.7577, 0.1993], ["O", 0.1559, 0.1703, 0.6459], ["La", 0.1158, 0.9233, 0.6678], ["O", 0.6873, 0.4573, 0.3123], ["N", 0.4914, 0.0829, 0.7501], ["Si", 0.441, 0.0325, 0.6892], ["La", 0.639, 0.315, 0.8044], ["La", 0.8537, 0.1734, 0.8828], ["O", 0.9412, 0.188, 0.4283], ["N", 0.6615, 0.8714, 0.3607], ["La", 0.3773, 0.9872, 0.2586], ["N", 0.2229, 0.6065, 0.5977], ["O", 0.7829, 0.6363, 0.4104], ["La", 0.5479, 0.7346, 0.4643], ["N", 0.4016, 0.8228, 0.3215], ["N", 0.3874, 0.2788, 0.8076], ["O", 0.481, 0.8932, 0.4523], ["N", 0.2314, 0.7793, 0.2194], ["La", 0.2881, 0.4413, 0.8294], ["Si", 0.4956, 0.741, 0.3407], ["La", 0.029, 0.5645, 0.8501], ["La", 0.9129, 0.973, 0.405], ["O", 0.3899, 0.1408, 0.664], ["La", 0.9071, 0.3589, 0.3923], ["La", 0.0301, 0.5496, 0.5366], ["N", 0.6819, 0.2702, 0.4256], ["H", 0.1573, 0.3058, 0.2331], ["H", 0.4455, 0.2382, 0.1913], ["H", 0.5825, 0.3868, 0.1838], ["H", 0.0546, 0.1838, 0.3021], ["H", 0.3008, 0.6528, 0.9089], ["H", 0.0414, 0.8526, 0.8848], ["H", 0.7546, 0.4048, 0.9141], ["H", 0.376, 0.837, 0.8653]]}, "definitions": "The barrier for holes is the channel's valence edge less the insulator's, and that for electrons is the insulator's conduction edge less the channel's. By our own rule, the glass's valence edge passes over one filled level for every 20 anions, which in oxides usually puts it 0.2 to 0.7 eV under the highest, and with nitrogen can put it further. Its conduction edge passes over up to as many empty levels that are spread over fewer than ten atoms.", "notes_on_the_results": {"why_null": "Most of this design's stacks have no gap, so charge can cross their interfaces and pin the line-up. The mean barriers are left null, as are those of each stack with no gap."}, "run_times": ["r²SCAN and HSE06 on the channel in our DFT code, 2 runs (3 to 12 atoms): 8 to 30 s each on 16 vCPUs (AMD EPYC, Intel Xeon).", "melt, quench and vibrations of the glass with PET-MAD, 6 runs (98 atoms): 1,778 to 2,466 s each on 4 vCPUs (AMD EPYC).", "r²SCAN relaxation of the glass in our DFT code, 6 runs (98 atoms): 191 to 949 s each on 16 vCPUs (AMD EPYC, Intel Xeon).", "levels of the glass in our DFT code, once with HSE06 and twice with dielectric-dependent PBE0, 6 runs (98 atoms): 305 to 619 s each on 16 vCPUs (AMD EPYC, Intel Xeon).", "melt and quench of the film with PET-MAD, 16 runs (119 atoms): 1,715 to 2,528 s each on 4 vCPUs (AMD EPYC).", "relaxation of the sheet on the film with PET-MAD and D3, 16 runs (155 atoms): 353 to 693 s each on 4 vCPUs (AMD EPYC).", "r²SCAN+rVV10 relaxation of the stack in our DFT code, 15 runs (155 atoms): 92 to 484 s each on 16 vCPUs (AMD EPYC, Intel Xeon).", "r²SCAN+rVV10 relaxation of the stack in our DFT code, with no result as it stopped with an error, 2 runs: 396 to 508 s each on 16 vCPUs (AMD EPYC)."]}